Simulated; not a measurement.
{"formula": "Ta3WRu", "space_group": "Cmcm", "property": "optical response and colour of a metal", "method": {"name": "r²SCAN", "program": "dft", "known_error": "In our tests on 21 metals, its reflectance near 633 nm missed the measured one by 4 percentage points in the median, but by 19 to 28 in copper, TiN and AuAl₂, and in an earlier test by 38 in VN."}, "notes": ["The spectrum is that of independent particles, without local fields or spin–orbit coupling. The free electrons' damping isn't calculated, but taken as 0.1 eV. The transitions between bands are smeared by 0.1 eV, and their lifetimes, which would smooth peaks and dips, are left out.", "A reflectance is a flat surface's at normal incidence, and the colour is that of its mirror reflection in daylight. They and ε are means over polarisations. The film is free-standing and has that mean ε, and the sunlight is AM1.5G. The sphere is far smaller than the wavelength, and a value for a range is a mean over photon energy.", "The lowest plasmon is taken as the first energy at which ε₁ rises through zero with an ε₂ under 2, or under 5 if that zero is sharp. The strongest peak of energy loss can lie far higher. Over 8 eV ε₁ often grazes zero, so the plasmon can be many eV wide, and another zero could have counted. Its energy hasn't been tested against measurement."], "structure": {"cell": {"a": 4.52, "b": 16.231, "c": 4.519}, "sites": [["Ta", "4c", 0, 0.055, 0.25], ["Ta", "4c", 0, 0.2503, 0.25], ["Ta", "4c", 0, 0.4461, 0.25], ["W", "4c", 0, 0.6515, 0.25], ["Ru", "4c", 0, 0.8491, 0.25]], "relaxed_in": "r²SCAN", "starting_structure": "a calculated one from the Alexandria database"}, "values": {"unscreened_plasma_energy_of_free_electrons_eV": 4.43, "least_unscreened_plasma_energy_over_polarisations_eV": 3.63, "polarisation_of_plasmon_and_onset": "along c", "lowest_plasmon_eV": 15.57, "interband_onset_eV": null, "reflectance_percent": {"450 nm": 60, "550 nm": 61, "633 nm": 62, "650 nm": 61}, "permittivity_at_633_nm": {"ε1": 6.9, "ε2": 39}, "interband_ε2": {"0.5 eV": 47, "0.75 eV": 33, "1 eV": 31, "1.25 eV": 36, "1.5 eV": 43, "2 eV": 38, "3 eV": 24, "5 eV": 15}, "colour_CIELAB": {"L*": 83, "a*": 0, "b*": 1, "C*": 1}, "sunlight_absorbed_by_an_opaque_piece_percent": 39, "daylight_through_a_10_nm_film_percent": 11, "width_of_hyperbolic_range_eV": 0.0, "absorption_of_a_small_sphere_in_water_um2_per_um3": {"400 to 700 nm": 8.5, "700 to 1350 nm": 2.9}, "mean_interband_ε2_from_800_to_2500_nm": 37}, "ground_state": {"method": "r²SCAN", "program": "dft", "energy_above_hull_meV_per_atom": 0, "magnetic_order": "none"}, "notes_on_the_results": {"notes": ["The DFT code found the electrons' ground state again for the spectrum, with its own PAW datasets, at the structure that an earlier build had relaxed. Since the spectrum nears the absorption edge of a shell in those datasets' cores, the DFT code then generated new datasets on the fly, with more valence electrons, and repeated the SCF. The spectrum is from those. The spectrum's ε₁ includes, at each photon energy, the part from the empty bands above those that are summed, and from the atoms' cores where their datasets allow that.", "The free electrons' plasma energy is 4.43 eV (4.7 along a, 3.6 along b and 4.8 along c). The plasmon is given for light polarised along c, where the crystal conducts best. That polarisation's ε₁ first rises through zero at 0.83 eV, but with an ε₂ of 28 that is too damped to count as a plasmon. The lowest zero that is sharp, or has little loss, is the plasmon at 15.57 eV.", "Up to 8 eV, the mean ε₂ of the transitions between bands has a local peak of 43 at 1.5 eV. For light polarised along c, the ε₂ of the transitions between bands is already over 1 at 0.3 eV, the lowest energy that is looked at, so no onset is given. A clear window, in which it stays under 1 just above the plasmon, is looked for only where the plasmon lies under 5 eV.", "The absorption of a small sphere of it in water has no strong, clear peak between 0.5 and 5 eV, but rises to 36 μm² per μm³ by 5 eV. The sphere's plasmon needs ε₁ near −3.5 and a small ε₂.", "From 2.32 eV to 2.77 eV, ε₁ is negative for one polarisation and positive for another, and that is the widest of several such stretches. But to count as hyperbolic it has to be larger in size than ε₂ in both, and no such range is 0.05 eV wide. Within that stretch it comes nearest at 2.48 eV, where ε is −1.7 + 33i along a, 1.7 + 29i along b and −3.0 + 32i along c.", "ε₁ only grazes zero at the plasmon of 15.57 eV, so a small change in ε₁ would remove that crossing. At energies just above the plasmon it stays under 0.02, and it turns negative again at 15.64 eV. Its widest positive stretch after that is from 21.99 eV to the spectrum's end, at 24.00 eV."]}, "run_times": {"this_property": ["r²SCAN single point with independent-particle optics (10 atoms, 384 k-points, 101 empty bands, k·p interpolation between 192 of the k-points): 1.7 min on 16 vCPUs (Intel Xeon)."]}}